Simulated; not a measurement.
{"formula": "Ag2GeS3", "space_group": "Cmc2_1", "property": "relaxed structure and ground state", "method": {"name": "PBEsol", "program": "dft", "in_general": "The crystal is relaxed with density functional theory in a plane-wave PAW code, using PBEsol, a GGA functional, with spin. DFT starts from a learned potential's guess (PET-MAD or PET-OMat) where that lies near the starting structure, and from the starting structure too where the guess goes far. A few collinear magnetic orders are tried wherever a moment survives, and the relaxation keeps the starting symmetry unless such an order lowers it. All this is at 0 K, for perfectly ordered crystals, without zero-point energy, spin–orbit coupling, a Hubbard U or long-range dispersion forces."}, "values": {"volume_Å3_per_atom": 21.58, "density_g_per_cm3": 4.93, "formation_energy_eV_per_atom": -0.228, "band_gap_eV": 0.39, "least_direct_gap_eV": 0.56, "magnetic_order": "none"}, "structure": {"cell": {"a": 11.683, "b": 6.894, "c": 6.431}, "sites": [["Ag", "8b", 0.1561, 0.157, 0], ["Ge", "4a", 0, 0.3365, 0.469], ["S", "4a", 0, 0.3545, 0.8346], ["S", "8b", 0.1588, 0.187, 0.3841]], "relaxed_in": "PBEsol", "starting_structure": "a calculated one from the Materials Project", "before_relaxation": {"space_group": "Cmc2_1", "cell": {"a": 11.824, "b": 7.03, "c": 6.446}, "sites": [["Ag", "8b", 0.1554, 0.1498, 0], ["Ge", "4a", 0, 0.3392, 0.4721], ["S", "4a", 0, 0.3598, 0.8358], ["S", "8b", 0.1563, 0.1938, 0.3896]]}}, "notes_on_the_results": {"notes": ["Relaxed Ag₂GeS₃: space group Cmc2_1, 12 atoms in the primitive cell, 21.58 Å³ per atom, 4.93 g/cm³", "Neighbours: Ag has 4 S at 2.48 to 2.53 Å [AgS₄ tetrahedron, angles 104 to 114°]. Ge has 4 S (2 at 2.19, 1 at 2.30 and 1 at 2.35 Å) [GeS₄ tetrahedron, angles 106 to 116°]. S1 has 2 Ge at 2.30 and 2.35 Å and 2 Ag at 2.51 Å. S2 has 1 Ge at 2.19 Å and 3 Ag (1 at 2.48, 1 at 2.49 and 1 at 2.53 Å). The shortest Ag–Ag distance is 3.65 Å, Ag–Ge 3.74 Å and Ge–Ge 3.93 Å.", "Formation energy: −0.228 eV per atom, from fcc Ag (space group Fm-3m), Ge (space group Fd-3m) and orthorhombic S₈ (space group Fddd).", "Magnetism: no moments survive from a start with parallel spins.", "Band gap (PBEsol): 0.39 eV, indirect, from a point near k = (1, 0.25, 0) to Γ. The least direct gap is 0.56 eV, at Γ. Here k is in the reciprocal axes of the conventional cell."]}, "run_times": {"this_calculation": ["PBEsol single point, 3 runs (12 atoms): from 22 s (192 k-points) to 58 s (36 k-points, spin-polarised) on 4 vCPUs (Intel Xeon), summing to 1.7 min.", "PBEsol relaxation (12 atoms, 72 k-points, 7 steps): 36 s on 4 vCPUs (Intel Xeon).", "PBEsol single point with band energies, 2 runs (12 atoms, 96 k-points): 17 s (bands at 15 k-points) and 41 s (bands at 100 k-points) on 4 vCPUs (Intel Xeon).", "Together these used 13 vCPU-minutes."]}}